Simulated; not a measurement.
{"formula": "Sr3ZnIrO6", "space_group": "C2/c", "property": "lattice thermal conductivity", "of": {"temperature_K": 300}, "method": {"name": "harmonic phonons by finite displacements in r²SCAN", "program": "Our DFT code for the forces and phonopy 4.13 for the interpolation, with our own scripts for the force constants and sums", "known_error": "In our tests of r²SCAN, 11 of 136 crystals with a measured structure had an imaginary mode, and in 7 crystals whose lowest mode was at 20i to 73i cm⁻¹, VASP's lay within 9 cm⁻¹ of it."}, "notes": ["Wavevectors q are in the reciprocal axes of the conventional cell.", "The values leave out spin–orbit coupling.", "The remaining notes are on the crystal's structure and ground state.", "The ground state's two gaps alone don't show whether spin–orbit coupling has inverted the bands.", "The magnetic orders were compared without spin–orbit coupling, which is strong on Ir, and can change which is lowest.", "r²SCAN can choose the wrong magnetic order, or give one to a crystal that really has none."], "caution": "Some of these results are doubtful; see the notes after them.", "values": {"conductivity_W_per_m_K": null}, "structure": {"cell": {"a": 9.481, "b": 9.604, "c": 6.592, "beta": 92.91}, "sites": [["Sr", "4e", 0, 0.1135, 0.25], ["Sr", "8f", 0.1804, 0.4316, 0.3852], ["Zn", "4e", 0, 0.7463, 0.25], ["Ir", "4c", 0.25, 0.25, 0], ["O", "8f", 0.0564, 0.3447, 0.0268], ["O", "8f", 0.1286, 0.0899, 0.903], ["O", "8f", 0.2339, 0.3197, 0.7148]], "relaxed_in": "r²SCAN", "starting_structure": "a calculated one from the Materials Project"}, "ground_state": {"method": "r²SCAN", "program": "our DFT code", "energy_above_hull_meV_per_atom": 0, "magnetic_order": "ferromagnetic"}, "notes_on_the_results": {"notes": ["No conductivity was calculated, since the Boltzmann equation needs every phonon to be real.", "With so small a gap the electrons are smeared by 0.15 eV, as a metal's are, which can put some of them across it.", "There are imaginary modes at 1 of the 6 wavevectors that were calculated. The lowest calculated mode is 61i cm⁻¹ at the zone-boundary point q = (1, 0, 0). It has 73% of its kinetic energy on O, 17% on Sr and 10% on Zn. O moves furthest. So the crystal would distort at 0 K, unless zero-point motion prevents it. Heat can make such a structure stable, which harmonic phonons can't show.", "The remaining notes are on the crystal's structure and ground state.", "The crystal's relaxation began in space group R-3c with 22 atoms in the primitive cell, and didn't keep that symmetry.", "Without a U, the gap in r²SCAN of a compound with moments on an open d shell can be several times too narrow."]}, "run_times": {"this_property": ["Our DFT code, r²SCAN single point, 181 runs (spin-polarised): from 30 s (22 atoms, 128 k-points) to 7.5 min (44 atoms, 180 k-points) on 16 vCPUs, summing to 7.2 h.", "phonopy, phonon spectrum and thermal properties from given force constants (22 atoms): 2 s on 4 vCPUs (Intel Xeon).", "phonopy, phonon density of states from given force constants (22 atoms): 2 s on 4 vCPUs (Intel Xeon).", "Together these used 115 vCPU-hours."]}}